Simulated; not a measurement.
{"formula": "TaNbP2", "space_group": "Imm2", "property": "electric field gradients and quadrupole couplings", "method": {"name": "r²SCAN", "program": "dft", "known_error": "In our tests on 74 crystals, 83 quadrupole couplings of various elements lay typically 10% from the measured ones, and within 25% four times in five, though small ones can be far off."}, "notes": ["The gradients are for atoms at rest. Vzz is the tensor's principal value of largest size. A coupling is the size of eQVzz/h, for the isotope's tabulated quadrupole moment Q (Stone, IAEA, INDC(NDS)-0833, 2021). A site's number counts its element's sites in the structure's order.", "Spin–orbit coupling is left out, which can move the gradients at and beside Ta. In our tests it moved some heavy elements' by next to nothing, and Bi's in Bi₂Se₃ by over half."], "caution": "Some of these results are doubtful; see the notes after them.", "values": {"sites": {"Ta": {"Vzz_1e21_V_per_m2": -3.02, "asymmetry": 0.23, "isotope": "181Ta", "quadrupole_coupling_size_MHz": 231, "highest_NQR_line_MHz": 49.3}, "Nb": {"Vzz_1e21_V_per_m2": -1.92, "asymmetry": 0.28, "Vzz_axis": "along b", "isotope": "93Nb", "quadrupole_coupling_size_MHz": 14.9, "highest_NQR_line_MHz": 2.46}, "P1": {"Vzz_1e21_V_per_m2": 1.09, "asymmetry": 0.25}, "P2": {"Vzz_1e21_V_per_m2": 0.94, "asymmetry": 0.21}}}, "structure": {"cell": {"a": 3.327, "b": 3.337, "c": 11.42}, "sites": [["Ta", "2a", 0, 0, 0], ["Nb", "2b", 0, 0.5, 0.2502], ["P", "2a", 0, 0, 0.5827], ["P", "2b", 0, 0.5, 0.8336]], "relaxed_in": "r²SCAN", "starting_structure": "a guess, made by putting other elements into another crystal's structure, and relaxing or resizing it with learned potentials"}, "ground_state": {"method": "r²SCAN", "program": "dft", "energy_above_hull_meV_per_atom": 0, "magnetic_order": "none"}, "notes_on_the_results": {"notes": ["By Löwdin's projections, Nb's d orbitals hold 4.40 electrons, and dxy + dx²−y² − (dxz + dyz)/2 − dz² is −0.03, with z along the axis of Vzz. These counts move charge from anions to cations, so they compare only between sites with like neighbours, and to about 0.03 electron. A positive imbalance makes Vzz more positive, but uneven p orbitals, which aren't counted, often outweigh it.", "At Ta, P1 and P2, a coarser mesh of k-points may change the gradient by up to a quarter, or by 0.04 × 10²¹ V/m² where it is small."]}, "run_times": {"this_property": ["r²SCAN single point with electric field gradients, 2 runs (4 atoms): 13 s (6,561 k-points) and 26 s (16,000 k-points) on 16 vCPUs (AMD EPYC).", "r²SCAN single point (4 atoms, 3,200 k-points): 35 s on 4 vCPUs (AMD EPYC).", "Together these used 13 vCPU-minutes."]}}